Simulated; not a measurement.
{"formula": "KEu(SeO4)2", "space_group": "P-1", "property": "Bader charges", "method": {"name": "r²SCAN, with Bader's analysis of the density", "program": "our DFT code", "known_error": "In our tests on over 100 crystals, our DFT code's and VASP's mean charges of an element differed by 0.01 e in the median, and by about 0.3 e at most, in perchlorates, where our DFT code's match a calculation with all the electrons."}, "notes": ["A Bader charge is not an oxidation state: in a salt it's usually smaller, and in an alloy it also counts how the atoms share the space.", "Our own script averages the atoms' charges, and gives any maximum of the density on a bond between two like atoms of a non-metal or metalloid to those atoms.", "The remaining notes are on the crystal's structure and ground state.", "r²SCAN puts Eu's filled 4f levels too high, which narrows the gap of a compound of divalent Eu or closes it, and its volume can be 5% too small. It also binds trivalent Eu too weakly, by about 0.6 eV for each Eu atom beyond its usual error, in our test against measurement.", "Beside the open 4f shell of trivalent Ce, Eu or Yb, the gap in r²SCAN usually opens at the 4f levels, and was 4 to 8 times too narrow in our tests on five oxides.", "r²SCAN can choose the wrong magnetic order, or give one to a crystal that really has none."], "caution": "The crystal's structure or ground state is in some doubt; see the notes after the results.", "values": {"mean_charges_e": {"K": 0.9, "Eu": 2.25, "Se": 3.0, "O": -1.14}, "mean_basin_volumes_Å3": {"K": 19.8, "Eu": 15.1, "Se": 8.0, "O": 15.8}}, "structure": {"cell": {"a": 5.758, "b": 7.042, "c": 8.798, "alpha": 95.02, "beta": 91.84, "gamma": 88.89}, "sites": [["K", "2i", 0.2471, 0.3531, 0.3054], ["Eu", "2i", 0.2077, 0.2046, 0.7776], ["Se", "2i", 0.2587, 0.8342, 0.4332], ["Se", "2i", 0.2742, 0.7175, 0.9498], ["O", "2i", 0.0298, 0.6939, 0.4342], ["O", "2i", 0.1148, 0.657, 0.0892], ["O", "2i", 0.1776, 0.9832, 0.3081], ["O", "2i", 0.195, 0.9317, 0.9094], ["O", "2i", 0.239, 0.5662, 0.7981], ["O", "2i", 0.3209, 0.934, 0.6041], ["O", "2i", 0.4484, 0.2827, 0.9965], ["O", "2i", 0.4829, 0.6982, 0.3773]], "relaxed_in": "r²SCAN", "starting_structure": "a guess, made by putting other elements into another crystal's structure, and relaxing or resizing it with learned potentials"}, "ground_state": {"method": "r²SCAN", "program": "our DFT code", "energy_above_hull_meV_per_atom": 0, "magnetic_order": "ferromagnetic", "kind_of_order_is_decided_in_this_method": false}, "notes_on_the_results": {"notes": ["The remaining notes are on the crystal's structure and ground state.", "Its Eu has a moment of about 6 μB, which marks it as trivalent, or nearly so. The real trivalent ion has no moment in its ground state, since its orbital moment, which is left out here, cancels its spin. r²SCAN also puts its one empty majority-spin 4f level at or just above the Fermi level, which closes any real gap or makes it far too narrow.", "The magnetic order is undecided, since the lowest states are too close to rank with confidence."]}, "run_times": {"this_property": ["Our DFT code, r²SCAN single point with Bader charges (24 atoms, 120 k-points, spin-polarised): 4.9 min on 16 vCPUs (Intel Xeon)."]}}